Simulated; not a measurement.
{"material": "amorphous Ga₀.₈Si₀.₂O₁.₆ on 4H-SiC", "family": "amorphous insulators on GaN and silicon carbide", "design": {"channel": "4H-SiC", "host": "Ga", "guest": "Si", "share": 0.2, "nitrogen": 0}, "what": "one cell of amorphous Ga₀.₈Si₀.₂O₁.₆", "formula": "Ga36O72Si9", "method": "Quenched from the melt with the learned potential PET-MAD, which also gave the vibrations, and relaxed with its cell in r²SCAN (our DFT code). The gap with vibrations is from one snapshot, so its difference from the gap at rest is noisy. A gap is at Γ. It passes over one filled level for every 20 anions, and up to as many empty ones that are spread over fewer than ten atoms. The optical permittivity is from r²SCAN in VASP.", "check_against_measurements": {"summary": "Barriers for holes were compared with 18 photoemission values from three groups, mostly of simple oxides on GaN. A change of insulator within one group's values was 0.63 eV off, against 1.03 eV for predicting no change, but among the metal oxides alone it was hardly better than predicting no change. Barriers for electrons failed the same check (1.6 eV off, no better than no change), and oxynitrides, the interface's own dipole and the other properties are unchecked.", "properties": {"barrier for holes": {"bar": "missed, with an error in a change of 0.63 eV, where 0.5 was allowed and predicting no change gives 1.03", "least_change_taken_as_resolved": "0.65 eV"}}, "failed": {"barrier for electrons": "an error in a change of 1.63 eV, against a bar of 0.50 and 1.60 for predicting no change"}}, "known_limit": "Against 12 measured cases on GaN and SiC, ten of this method's conduction edges were within about 0.8 eV, as often high as low. MgO's was about 3 eV too low, and that of an oxide of Al and Ti 1.5 eV too high. So a change in the barrier for electrons between insulators was no better than predicting none.", "caveats": ["By our own rule, a cell is partly crystallised if its cations' strongest Bragg peak is over half a perfect crystal's. Glassy ones have 0.15 to 0.4 of it, and some lie between.", "The hybrid's gaps of these glasses can miss those of real films by about 2 eV either way. Silica's is 9.9 eV against a measured 8.9 (Afanas'ev and Stesmans, 2000), and MgO's barriers on GaN are 2.3 eV for holes and 0.1 for electrons, against a measured 1.2 and 2.8 (Supardan and colleagues, 2019)."], "quench_ps": 14.7, "partly_crystallised": false, "density_g_cm3": 4.1, "optical_permittivity_zz": 2.906, "gap_ev": {"r2scan": 3.031, "hse06": 4.213, "dielectric_dependent_pbe0": 5.939, "dielectric_dependent_pbe0_with_vibrations": 5.57}, "cations": {"Ga": {"anions_around": 4.333, "median_bond_angstrom": 1.871}, "Si": {"anions_around": 4.0, "median_bond_angstrom": 1.619}}, "largest_force_left_ev_angstrom": 0.034, "structure_from_learned_potential": {"lattice_angstrom": [[11.674, 0.0, 0.0], [0.0, 11.674, 0.0], [0.0, 0.0, 11.674]], "sites_fractional": [["O", 0.4926, 0.7714, 0.145], ["Ga", 0.8895, 0.6293, 0.3268], ["O", 0.6732, 0.3097, 0.4978], ["O", 0.092, 0.4526, 0.8079], ["Ga", 0.0443, 0.8729, 0.1372], ["O", 0.5538, 0.9797, 0.7549], ["Ga", 0.0174, 0.7844, 0.7421], ["O", 0.8657, 0.7979, 0.8183], ["O", 0.0117, 0.6275, 0.71], ["Ga", 0.3977, 0.0042, 0.6839], ["O", 0.4129, 0.6185, 0.5954], ["O", 0.6767, 0.5181, 0.5971], ["O", 0.781, 0.9816, 0.9204], ["O", 0.2373, 0.0523, 0.4233], ["O", 0.4457, 0.1205, 0.3788], ["O", 0.5088, 0.4038, 0.098], ["O", 0.9356, 0.5793, 0.9554], ["O", 0.6928, 0.3705, 0.9722], ["Ga", 0.5051, 0.885, 0.8708], ["Ga", 0.7487, 0.7133, 0.8872], ["O", 0.8751, 0.1935, 0.9253], ["O", 0.5499, 0.5732, 0.7874], ["O", 0.0108, 0.8551, 0.6051], ["O", 0.5487, 0.4916, 0.4227], ["O", 0.1818, 0.1294, 0.1874], ["Ga", 0.6982, 0.5498, 0.4367], ["Si", 0.6063, 0.3113, 0.063], ["O", 0.6736, 0.2174, 0.7541], ["Ga", 0.2038, 0.1223, 0.7666], ["Ga", 0.1067, 0.9426, 0.9311], ["O", 0.453, 0.7241, 0.411], ["Ga", 0.2111, 0.3719, 0.8744], ["O", 0.2466, 0.474, 0.1079], ["Ga", 0.7289, 0.8493, 0.3386], ["Ga", 0.4588, 0.8231, 0.2903], ["O", 0.8001, 0.0963, 0.1603], ["O", 0.2279, 0.9971, 0.6686], ["Ga", 0.408, 0.531, 0.7458], ["O", 0.1021, 0.2933, 0.9617], ["Si", 0.2869, 0.7538, 0.833], ["O", 0.7567, 0.6703, 0.0382], ["O", 0.997, 0.7217, 0.3833], ["O", 0.8424, 0.1695, 0.5526], ["Ga", 0.671, 0.0723, 0.7111], ["O", 0.5786, 0.9079, 0.3488], ["Ga", 0.478, 0.765, 0.574], ["O", 0.1939, 0.8177, 0.4633], ["Ga", 0.9956, 0.1957, 0.5712], ["O", 0.3416, 0.7417, 0.958], ["Ga", 0.9916, 0.2667, 0.8469], ["Ga", 0.5706, 0.4003, 0.5586], ["O", 0.0461, 0.1841, 0.7222], ["O", 0.2191, 0.4556, 0.592], ["O", 0.0248, 0.0495, 0.5158], ["O", 0.745, 0.8471, 0.1864], ["Ga", 0.1828, 0.1799, 0.0443], ["Ga", 0.2042, 0.536, 0.2406], ["O", 0.0859, 0.4555, 0.323], ["O", 0.6205, 0.7349, 0.64], ["O", 0.9666, 0.7533, 0.0893], ["O", 0.3398, 0.9083, 0.2283], ["O", 0.7409, 0.6853, 0.3683], ["Ga", 0.3211, 0.3075, 0.6222], ["Si", 0.7698, 0.203, 0.2398], ["O", 0.8826, 0.2737, 0.2764], ["O", 0.7157, 0.1444, 0.3561], ["O", 0.8089, 0.9852, 0.6965], ["Si", 0.122, 0.7717, 0.3544], ["O", 0.0969, 0.8974, 0.2831], ["O", 0.2437, 0.2757, 0.7507], ["Ga", 0.4284, 0.1308, 0.9508], ["Ga", 0.2213, 0.0069, 0.2695], ["Ga", 0.9335, 0.5215, 0.8141], ["O", 0.559, 0.1925, 0.0043], ["O", 0.2962, 0.4983, 0.3702], ["O", 0.9959, 0.9924, 0.0472], ["O", 0.9979, 0.9573, 0.8148], ["O", 0.8477, 0.4963, 0.4093], ["O", 0.3792, 0.1489, 0.5898], ["Ga", 0.1485, 0.5473, 0.6965], ["Ga", 0.4109, 0.5738, 0.4402], ["Ga", 0.3471, 0.8532, 0.0727], ["Si", 0.8607, 0.9393, 0.8188], ["O", 0.387, 0.8306, 0.7646], ["O", 0.4476, 0.3947, 0.6524], ["O", 0.7655, 0.605, 0.7765], ["Si", 0.894, 0.6387, 0.0713], ["O", 0.2814, 0.2787, 0.4635], ["O", 0.1856, 0.883, 0.0575], ["O", 0.3694, 0.099, 0.8088], ["O", 0.6191, 0.7963, 0.9321], ["O", 0.19, 0.6905, 0.2649], ["O", 0.0354, 0.3216, 0.4862], ["O", 0.6738, 0.2837, 0.1819], ["Ga", 0.3694, 0.4089, 0.042], ["Ga", 0.1773, 0.4047, 0.445], ["Ga", 0.756, 0.2883, 0.8612], ["Ga", 0.9475, 0.3798, 0.3617], ["O", 0.7942, 0.9217, 0.4528], ["O", 0.2713, 0.6302, 0.765], ["O", 0.1562, 0.8089, 0.8292], ["O", 0.348, 0.449, 0.8819], ["O", 0.6352, 0.0903, 0.5519], ["O", 0.4494, 0.9212, 0.5534], ["O", 0.1729, 0.082, 0.9164], ["Ga", 0.8598, 0.0705, 0.0253], ["Ga", 0.6426, 0.7806, 0.0948], ["O", 0.4341, 0.966, 0.9898], ["O", 0.8809, 0.3738, 0.7954], ["Ga", 0.5375, 0.0155, 0.4519], ["Si", 0.3351, 0.1467, 0.4555], ["Ga", 0.8974, 0.9582, 0.5544], ["Ga", 0.1442, 0.9455, 0.5436], ["Si", 0.7229, 0.1835, 0.488], ["Si", 0.6481, 0.6113, 0.6983], ["O", 0.3244, 0.2473, 0.0068], ["O", 0.8972, 0.5645, 0.1866]]}, "structure_after_r2scan": {"lattice_angstrom": [[11.572, 0.114, -0.11], [0.114, 11.714, -0.041], [-0.11, -0.041, 11.698]], "sites_fractional": [["O", 0.4958, 0.7712, 0.1452], ["Ga", 0.8889, 0.6289, 0.3268], ["O", 0.6793, 0.3092, 0.5007], ["O", 0.089, 0.4548, 0.8007], ["Ga", 0.0453, 0.869, 0.1346], ["O", 0.5534, 0.9813, 0.7561], ["Ga", 0.0156, 0.7885, 0.7407], ["O", 0.8644, 0.8003, 0.82], ["O", 0.0081, 0.6326, 0.7101], ["Ga", 0.3972, 0.0041, 0.6833], ["O", 0.4132, 0.619, 0.5946], ["O", 0.6807, 0.5181, 0.5985], ["O", 0.7746, 0.986, 0.918], ["O", 0.2381, 0.0528, 0.4209], ["O", 0.4467, 0.1205, 0.3789], ["O", 0.5062, 0.4035, 0.0989], ["O", 0.9395, 0.571, 0.9575], ["O", 0.6912, 0.3727, 0.9747], ["Ga", 0.5051, 0.8873, 0.8705], ["Ga", 0.7508, 0.7159, 0.8885], ["O", 0.8735, 0.1937, 0.9254], ["O", 0.5519, 0.5697, 0.7866], ["O", 0.0095, 0.8613, 0.6057], ["O", 0.5504, 0.4912, 0.4241], ["O", 0.1811, 0.1275, 0.1832], ["Ga", 0.699, 0.5513, 0.4383], ["Si", 0.6063, 0.3125, 0.0638], ["O", 0.6699, 0.2215, 0.7527], ["Ga", 0.2026, 0.1219, 0.7673], ["Ga", 0.1057, 0.9447, 0.9317], ["O", 0.4534, 0.7222, 0.4106], ["Ga", 0.208, 0.3725, 0.8683], ["O", 0.2433, 0.4716, 0.1093], ["Ga", 0.7313, 0.8484, 0.3401], ["Ga", 0.4597, 0.8201, 0.2907], ["O", 0.7999, 0.096, 0.16], ["O", 0.2284, 0.998, 0.6675], ["Ga", 0.4079, 0.5302, 0.7437], ["O", 0.1016, 0.2956, 0.9569], ["Si", 0.2887, 0.755, 0.8319], ["O", 0.7605, 0.6697, 0.0378], ["O", 0.996, 0.7234, 0.3812], ["O", 0.8433, 0.1589, 0.5538], ["Ga", 0.6669, 0.0758, 0.7123], ["O", 0.5787, 0.9054, 0.3492], ["Ga", 0.478, 0.764, 0.5737], ["O", 0.194, 0.8171, 0.4639], ["Ga", 0.9972, 0.1968, 0.5691], ["O", 0.3456, 0.7433, 0.9567], ["Ga", 0.9874, 0.2648, 0.8456], ["Ga", 0.5749, 0.4013, 0.5595], ["O", 0.0435, 0.1824, 0.7218], ["O", 0.2203, 0.4597, 0.5934], ["O", 0.0275, 0.0519, 0.5109], ["O", 0.7501, 0.8445, 0.1887], ["Ga", 0.1831, 0.1828, 0.0428], ["Ga", 0.2022, 0.5335, 0.2423], ["O", 0.0852, 0.4538, 0.3238], ["O", 0.6207, 0.7334, 0.6443], ["O", 0.9735, 0.746, 0.0888], ["O", 0.3404, 0.9077, 0.2282], ["O", 0.7394, 0.6854, 0.3692], ["Ga", 0.3268, 0.3027, 0.6245], ["Si", 0.7704, 0.2016, 0.2416], ["O", 0.885, 0.269, 0.2804], ["O", 0.7153, 0.1441, 0.3555], ["O", 0.8039, 0.9858, 0.6963], ["Si", 0.1215, 0.772, 0.3536], ["O", 0.0967, 0.8967, 0.2814], ["O", 0.2415, 0.2746, 0.7465], ["Ga", 0.4298, 0.1305, 0.9524], ["Ga", 0.2197, 0.0062, 0.2685], ["Ga", 0.9316, 0.522, 0.8125], ["O", 0.5618, 0.1937, 0.0032], ["O", 0.2964, 0.496, 0.3719], ["O", 0.9919, 0.9878, 0.0456], ["O", 0.9939, 0.9594, 0.8155], ["O", 0.8491, 0.4972, 0.4099], ["O", 0.3813, 0.146, 0.5893], ["Ga", 0.1461, 0.5518, 0.6948], ["Ga", 0.4106, 0.5742, 0.4403], ["Ga", 0.3503, 0.8546, 0.072], ["Si", 0.8563, 0.9411, 0.8191], ["O", 0.3876, 0.8304, 0.7643], ["O", 0.4508, 0.3937, 0.6512], ["O", 0.7688, 0.6047, 0.7801], ["Si", 0.8987, 0.6338, 0.0717], ["O", 0.2817, 0.2784, 0.4651], ["O", 0.1868, 0.8826, 0.057], ["O", 0.3681, 0.0989, 0.81], ["O", 0.6199, 0.7975, 0.9334], ["O", 0.1904, 0.6882, 0.2666], ["O", 0.0351, 0.3231, 0.4888], ["O", 0.6751, 0.2859, 0.1835], ["Ga", 0.3658, 0.4078, 0.0402], ["Ga", 0.1783, 0.4062, 0.4483], ["Ga", 0.7525, 0.2916, 0.862], ["Ga", 0.9477, 0.3796, 0.3615], ["O", 0.7924, 0.924, 0.4549], ["O", 0.272, 0.6318, 0.7641], ["O", 0.1567, 0.8117, 0.8279], ["O", 0.3458, 0.4477, 0.8795], ["O", 0.6326, 0.092, 0.5516], ["O", 0.4501, 0.9198, 0.5532], ["O", 0.1704, 0.0831, 0.9165], ["Ga", 0.8566, 0.0717, 0.0242], ["Ga", 0.646, 0.78, 0.0958], ["O", 0.4352, 0.9674, 0.9909], ["O", 0.8766, 0.3746, 0.7962], ["Ga", 0.5367, 0.012, 0.4528], ["Si", 0.3351, 0.1463, 0.4541], ["Ga", 0.8955, 0.9701, 0.5552], ["Ga", 0.143, 0.9438, 0.5444], ["Si", 0.7217, 0.1803, 0.488], ["Si", 0.6497, 0.6097, 0.7006], ["O", 0.3248, 0.2469, 0.0075], ["O", 0.8994, 0.562, 0.1878]]}, "run_times": ["r²SCAN and HSE06 on the channel's crystal in our DFT code (8 atoms): 8 s on 16 vCPUs (Intel Xeon).", "melt, quench and vibrations of the glass with PET-MAD, 6 runs (117 atoms): 2,373 to 4,207 s each on 4 vCPUs (AMD EPYC).", "r²SCAN relaxation of the glass in our DFT code, 6 runs (117 atoms): 227 to 546 s each on 16 vCPUs (AMD EPYC, Intel Xeon).", "levels of the glass in our DFT code, once with HSE06 and twice with dielectric-dependent PBE0, 6 runs (117 atoms): 322 to 567 s each on 16 vCPUs (AMD EPYC).", "melt and quench of the insulator on the channel with PET-MAD, 10 runs (297 atoms): 1,371 to 3,341 s each on 16 vCPUs (AMD EPYC).", "r²SCAN relaxation of the stack in our DFT code, 10 runs (393 atoms): 191 to 1,178 s each on 16 vCPUs (AMD EPYC, Intel Xeon)."]}